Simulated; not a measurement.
{"formula": "BaCaAl4O8", "space_group": "Imm2", "property": "elastic stiffness", "method": {"name": "r²SCAN, from the stresses under strains of about 1% with the atoms relaxed, at 0 K", "program": "dft", "known_error": "In our tests of r²SCAN on semiconductors and insulators without moments, the bulk modulus was typically 6% from the measured one (167 crystals), and the shear modulus 4%, mostly too high (57)."}, "notes": ["The constants are the independent ones, in Voigt's notation, with x along a and y in the plane of a and b.", "The first three moduli are a polycrystal's, as Hill's means of Reuss's and Voigt's bounds, and they give the sound speeds and the Debye temperature. The hydrostatic bulk modulus is a single crystal's, in the limit of zero pressure. The minimum conductivity is Cahill's estimate of what vibrations alone would carry in the same solid fully disordered, at high temperature, and isn't the crystal's.", "An elastically stable crystal can still have unstable vibrations.", "The remaining notes are on the crystal's structure and ground state.", "The gap in r²SCAN is typically 20 to 30% too narrow, by our tests."], "values": {"bulk_modulus_GPa": 95.3, "shear_modulus_GPa": 55.1, "young_modulus_GPa": 139, "poisson_ratio": 0.26, "elastically_stable": true, "elastic_constants_GPa": {"C11": 164, "C12": 48.0, "C13": 52.1, "C22": 205, "C23": 64.8, "C33": 165, "C44": 58.2, "C55": 55.3, "C66": 42.6}, "density_g_per_cm3": 3.73, "hydrostatic_bulk_modulus_GPa": 94.7, "bulk_modulus_bounds_GPa": [94.7, 95.9], "shear_modulus_bounds_GPa": [54.4, 55.8], "universal_anisotropy_index": 0.14, "bulk_over_shear_modulus": 1.73, "young_moduli_along_x_y_z_GPa": [143, 174, 135], "linear_compressibilities_along_x_y_z_per_TPa": [4.12, 2.75, 3.68], "longitudinal_sound_speed_km_per_s": 6.73, "transverse_sound_speed_km_per_s": 3.84, "mean_sound_speed_km_per_s": 4.27, "debye_temperature_K": 539, "minimum_lattice_thermal_conductivity_W_per_m_K": 1.4}, "structure": {"cell": {"a": 8.147, "b": 9.03, "c": 5}, "sites": [["Ba", "2a", 0, 0, 0], ["Ca", "2b", 0, 0.5, 0.4321], ["Al", "8e", 0.2047, 0.333, 0.9572], ["O", "4c", 0.2046, 0, 0.5592], ["O", "4d", 0, 0.3304, 0.0639], ["O", "8e", 0.2077, 0.3253, 0.6048]], "relaxed_in": "r²SCAN", "starting_structure": "a calculated one, made by putting other elements into a structure from the Materials Project or the Crystallography Open Database and relaxing it with the learned potential PET-OMat"}, "ground_state": {"method": "r²SCAN", "program": "dft", "energy_above_hull_meV_per_atom": 0, "magnetic_order": "none"}, "run_times": {"this_property": ["r²SCAN relaxation in a fixed cell for the elastic constants, 7 runs (14 atoms, 96 k-points): from 10 s (2 steps) to 17 s (4 steps) on 16 vCPUs (AMD EPYC), summing to 97 s."]}}